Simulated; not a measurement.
{"formula": "Sr3Fe2O7", "space_group": "I4/mmm", "property": "surface energy and work function", "of": {"face": "(1 0 3)", "termination": "O, with half a plane of Sr at 0.26 Å and FeO at 0.96 Å beneath it as cut"}, "method": {"name": "r²SCAN on a slab", "program": "dft", "known_error": "In our r²SCAN tests on four faces of Fe and Ni, work functions were 0.25 to 1.0 eV too low, and Fe's mean surface energy matched measurement; other magnets' are untested."}, "notes": ["The slab was started in the crystal's magnetic order, and no other was tried at the face.", "The surface stress is rough: in our test on one face of a metal, it went from 0.8 to 1.9 N/m with the mesh and the thickness.", "The moments are sizes, for each element's outermost atoms, however deep those lie. Each is within a sphere whose radius is about 0.4 of its atom's shortest bond, so a change in that bond at the face changes the value by that alone.", "The cut isn't flat, but goes round some atoms.", "The cut breaks 31.6 Sr–O (2.51 to 2.71 Å) and 4.5 Fe–O (1.91 Å) bonds per nm², for the two new faces together.", "The slab's atoms weren't shaken in DFT, so any distortion that orders the orbitals at the face may have been missed. In our tests with a U on six faces whose ions have a choice of orbitals, shaking lowered two surface energies, by 12 and 23%.", "The slab is bare and stoichiometric. A learned potential (PET-OMat) chose its cut and starting positions, from which r²SCAN relaxed it. A reconstruction may have been missed, and no other thickness was tried.", "The remaining notes are on the crystal's structure and ground state.", "Without a U, r²SCAN can turn an insulating oxide or halide with moments into a metal.", "r²SCAN can give a metal moments that are too large, or that the real one lacks, and can choose the wrong order."], "caution": "Some of these results are doubtful; see the notes after them.", "values": {"surface_energy_J_per_m2": 1.4, "work_function_eV": 4.29, "tensile_surface_stress_averaged_over_directions_N_per_m": -0.1, "outer_atoms_move_out_from_slab_middle_A": {"O": -0.24}, "moment_within_spheres_of_topmost_atoms_μB": {"Fe": 2.92}, "their_moment_within_spheres_in_the_crystal_μB": {"Fe": 3.16}}, "structure": {"cell": {"a": 3.824, "c": 20.13}, "sites": [["Sr", "2a", 0, 0, 0], ["Sr", "4e", 0, 0, 0.183], ["Fe", "4e", 0, 0, 0.4034], ["O", "2b", 0, 0, 0.5], ["O", "4e", 0, 0, 0.3076], ["O", "8g", 0, 0.5, 0.0952]], "relaxed_in": "r²SCAN", "starting_structure": "a calculated one from the Materials Project", "slab": {"atoms": 96, "thickness_A": 13.3, "surface_cell": {"a": 3.82, "b": 23.17, "gamma": 90.0}}}, "ground_state": {"method": "r²SCAN", "program": "dft", "energy_above_hull_meV_per_atom": 0, "magnetic_order": "antiferromagnetic", "kind_of_order_is_decided_in_this_method": false}, "notes_on_the_results": {"notes": ["In r²SCAN+U (U = 2.5 eV on Fe) the crystal is a metal. Here it's relaxed and cut without the U, which our slabs keep only for closed shells, or for magnets with a clear gap. The slab's d or f electrons may still have settled in other orbitals than the crystal's, which isn't checked directly.", "Another cut of this face gives 1.52 J/m².", "The remaining notes are on the crystal's structure and ground state.", "The magnetic order is undecided, since the lowest states are too close to rank with confidence."]}, "run_times": {"this_property": ["The learned potential PET-OMat, first guess at the structure, which DFT may not use (24 atoms): 13 s on 4 vCPUs (AMD EPYC).", "The learned potential PET-OMat, screening and relaxations of candidate slabs, 4 runs: from 52 s (at most 96 atoms, 1 face) to 3.4 min (at most 161 atoms, 5 faces) on 16 vCPUs, summing to 8.0 min.", "r²SCAN relaxation in a fixed cell, 4 runs (spin-polarised, cell with vacuum): from 39 s (24 atoms, 100 k-points, 6 steps) to 13 min (96 atoms, 20 k-points, 7 steps) on 16 vCPUs (AMD EPYC), summing to 26 min.", "r²SCAN relaxation in a fixed cell (96 atoms, 20 k-points, spin-polarised, cell with vacuum, 13 steps): 22 min on 32 vCPUs (AMD EPYC).", "r²SCAN single point, 7 runs (spin-polarised): from 30 s (24 atoms, 225 k-points, cell with vacuum) to 9.6 min (96 atoms, 45 k-points, cell with vacuum) on 16 vCPUs (AMD EPYC), summing to 23 min.", "r²SCAN single point (96 atoms, 45 k-points, spin-polarised, cell with vacuum): 11 min on 32 vCPUs (AMD EPYC).", "Together these used 33 vCPU-hours.", "These runs were for 5 cuts of its faces together."]}}